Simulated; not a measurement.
{"formula": "Y(SeO3)F", "space_group": "P2_1/m", "property": "dielectric response", "method": {"name": "r²SCAN perturbation theory, at 0 K", "program": "dft", "known_error": "In our tests against measurements, in r²SCAN, electronic permittivities of main-group and closed-shell compounds were typically 4% too high (65 crystals), and static ones under 20 were 4% off (85, mostly measured at room temperature)."}, "notes": ["The indices and the reflectance, at normal incidence, hold well below the gap and above the vibrations, and the polarisability is by Clausius and Mossotti's relation. A single permittivity is a mean over directions, and the single index and the reflectance follow from the mean electronic permittivity. The principal indices are listed lowest first, and the birefringence is their spread.", "Tensors have x along a and y in the plane of a and b, and a Born tensor is that of the atom at its site's listed position, with a row for each direction of the field. An element's sites are numbered in the structure's order.", "The listed frequencies are harmonic, at Γ and transverse, with each degenerate set given once. Stability away from Γ wasn't calculated.", "The remaining notes are on the crystal's structure and ground state.", "A real form can lie above another if it is made at high pressure or temperature. DFT can also misrank two forms, as r²SCAN puts rutile above anatase, and hcp Co above bcc.", "The gap in r²SCAN is typically 20 to 30% too narrow, by our tests."], "caution": "The crystal's structure or ground state is in some doubt; see the notes after the results.", "structure": {"cell": {"a": 4.387, "b": 7.012, "c": 6.562, "beta": 95.68}, "sites": [["Y", "2e", 0.0401, 0.25, 0.1326], ["Se", "2e", 0.8175, 0.25, 0.6482], ["O", "2e", 0.0781, 0.25, 0.4797], ["O", "4f", 0.0566, 0.5741, 0.1808], ["F", "2e", 0.5396, 0.25, 0.1411]], "relaxed_in": "r²SCAN", "starting_structure": "a calculated one from the Materials Project"}, "values": {"static_permittivity": 7.74, "electronic_permittivity": 2.81, "ionic_permittivity": 4.93, "refractive_index": 1.68, "principal_refractive_indices": [1.55, 1.704, 1.77], "birefringence": 0.22, "reflectance_below_the_gap": 0.064, "electronic_polarisability_Å3_per_formula_unit": 9.03, "static_permittivity_tensor": [[4.98, 0, -0.47], [0, 8.18, 0], [-0.47, 0, 10.1]], "electronic_permittivity_tensor": [[2.42, 0, -0.11], [0, 2.9, 0], [-0.11, 0, 3.12]], "born_charges_e": [{"site": "Y", "mean": 4.02, "tensor": [[3.49, 0, -0.25], [0, 4.14, 0], [0.09, 0, 4.44]]}, {"site": "Se", "mean": 2.55, "tensor": [[1.71, 0, -0.34], [0, 2.69, 0], [-0.65, 0, 3.26]]}, {"site": "O1", "mean": -1.63, "tensor": [[-1.32, 0, 0.49], [0, -0.84, 0], [1.28, 0, -2.73]]}, {"site": "O2", "mean": -1.8, "tensor": [[-0.75, -0.03, 0.04], [-0.41, -2.6, -0.82], [-0.36, -0.41, -2.04]]}, {"site": "F", "mean": -1.35, "tensor": [[-2.39, 0, 0.02], [0, -0.78, 0], [0.02, 0, -0.9]]}], "infrared_active_frequencies_cm-1": [100, 105, 130, 131, 191, 196, 254, 291, 321, 405, 440, 493, 660, 792, 857], "permittivity_that_each_adds": [0.62, 0.18, 0.35, 0.16, 0.82, 0.11, 1.16, 0.06, 0.17, 0.48, 0.02, 0.22, 0.36, 0.15, 0.05], "other_optical_frequencies_cm-1": [49, 71, 96, 100, 103, 138, 148, 186, 212, 262, 267, 382, 407, 429, 496, 723, 786, 866], "highest_polar_longitudinal_frequency_cm-1": 905}, "ground_state": {"method": "r²SCAN", "program": "dft", "energy_above_hull_meV_per_atom": 11, "magnetic_order": "none"}, "notes_on_the_results": {"notes": ["Of the 4.93 that the ions add to the mean permittivity, 1.16 comes from the vibration at 254 cm⁻¹ (kinetic energy 53% Y, 33% O and 13% Se), 0.82 from that at 191 cm⁻¹ (44% Y, 39% O and 11% Se) and 0.62 from that at 100 cm⁻¹ (38% F, 27% Se, 20% O and 15% Y). The polar vibrations' mean frequency, weighted by what each adds and taken over inverse squares, is 175 cm⁻¹.", "The lowest optical vibration's kinetic energy is 52% Se, 26% O and 19% Y, and the highest one's 92% O.", "The structure's symmetry forbids piezoelectricity.", "The remaining notes are on the crystal's structure and ground state.", "Another structure of this formula, one from the Materials Project in space group P2_1/c, lies 7 meV per atom below the crystal."]}, "run_times": {"this_property": ["r²SCAN DFPT Γ-point phonons, permittivity and Born charges with their ground state (12 atoms, 48 k-points): 3.0 min on 16 vCPUs (Intel Xeon)."]}}